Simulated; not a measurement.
{"formula": "Cs2LiAlAs2", "space_group": "Ibam", "property": "band gap", "method": {"name": "HSE06, without phonons or spin–orbit coupling, but for the values that name the coupling", "program": "dft", "known_error": "In our tests on 150 semiconductors to which it gave 1 to 4 eV, HSE06 missed the measured gap by 0.3 eV on average, and was up to about 1 eV too narrow in ionic ones."}, "notes": ["HSE06's band edges were sought on its k-mesh, at points where the ground state's bands lie at or near their edges, and where its own levels pointed to a narrower gap. So a place that symmetry doesn't fix is usually taken from those bands, and is only rough.", "Coordinates of k are in the reciprocal axes of the conventional cell."], "caution": "The crystal's structure or ground state is in some doubt; see the notes after the results.", "values": {"band_gap_eV": 2.13, "gap_type": "indirect", "valence_top_at": "near k = (0.57, 0, 0)", "conduction_bottom_at": "Γ", "least_direct_gap_eV": 2.26, "least_direct_gap_at": "Γ", "band_gap_with_spin_orbit_eV": 2.13}, "structure": {"cell": {"a": 6.459, "b": 16.613, "c": 6.363}, "sites": [["Cs", "8j", 0.2253, 0.1754, 0], ["Li", "4a", 0, 0, 0.25], ["Al", "4b", 0.5, 0, 0.25], ["As", "8j", 0.2211, 0.4198, 0]], "relaxed_in": "r²SCAN+rVV10", "starting_structure": "a calculated one, made by putting other elements into a structure from the Materials Project or the Crystallography Open Database and relaxing it with the learned potential PET-OMat"}, "ground_state": {"method": "r²SCAN+rVV10", "program": "dft", "energy_above_hull_meV_per_atom": 0, "band_gap_eV": 1.71, "magnetic_order": "none"}, "notes_on_the_results": {"notes": ["Spin–orbit coupling doesn't change the gap in r²SCAN on this structure, and so is taken not to change HSE06's.", "The remaining notes are on the crystal's structure and ground state.", "The crystal's strongest bonds, judged by their lengths, formed layers before its relaxation, and now form a three-dimensional network."]}, "run_times": {"this_property": ["HSE06 single point with band energies (12 atoms, 32 k-points, bands at 5 k-points): 17 s on 16 vCPUs (AMD EPYC).", "r²SCAN single point, 2 runs (12 atoms): 9 s (32 k-points) and 12 s (120 k-points) on 4 vCPUs.", "r²SCAN single point with band energies (12 atoms, 32 k-points, bands at 61 k-points): 10 s on 16 vCPUs (AMD EPYC).", "r²SCAN single point with band energies (12 atoms, 32 k-points, bands at 11 k-points): 6 s on 4 vCPUs (AMD EPYC).", "r²SCAN+SOC single point with band energies (12 atoms, 32 k-points, with a search for the band edges over many further k-points): 9 s on 16 vCPUs (AMD EPYC).", "Together these used 11 vCPU-minutes.", "Of these, the runs added for a study of the band edges with spin–orbit coupling (methods run: r²SCAN, r²SCAN+SOC) used 6.9 vCPU-minutes.", "A calculation may also rest on runs that weren't added for it."]}}